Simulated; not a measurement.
{"formula": "SnCl2", "space_group": "Pnma", "property": "relaxed structure and ground state", "method": {"name": "r²SCAN+D4", "program": "dft", "in_general": "The crystal is relaxed with density functional theory in a plane-wave PAW code, using r²SCAN+D4, with spin. That is r²SCAN, a meta-GGA functional, with the D4 correction for dispersion forces. DFT starts from a learned potential's guess (PET-MAD or PET-OMat) where that lies near the starting structure, and from the starting structure too where the guess goes far. A few collinear magnetic orders are tried wherever a moment survives, and the relaxation keeps the starting symmetry unless such an order lowers it. All this is at 0 K, for perfectly ordered crystals, without zero-point energy, spin–orbit coupling or a Hubbard U. D4 adds an attraction between pairs of atoms, whose strength goes by their elements, their numbers of neighbours and their estimated charges, and a term for triples. For many elements the pairs' strength can change abruptly with the number of neighbours, which put steps of up to 40 meV per atom in the energies of their measured crystals as we scaled the cells. Such steps turned up with Be, Na, Mg, K, Ca, Cr, Mn, Fe, Co, Ni, Rb, Sr, Tc, Ru, Pd, In, Sn, Cs, Ba, Eu, Re, Os, Tl and Pb, though seldom with some of them. Smaller ones, of up to about 7 meV per atom, also turned up with some of the other elements, most often Mo and W."}, "notes": ["The dispersion term of r²SCAN+D4 can change abruptly with an atom's number of neighbours. As we scaled measured crystals' cells, this put steps of up to 7 meV per atom in the energies of some with Sn. We didn't check this crystal or its elements' references for such a step. One could make its cell and energy wrong."], "values": {"volume_Å3_per_atom": 26.9, "density_g_per_cm3": 3.9, "formation_energy_eV_per_atom": -1.203, "band_gap_eV": 3.41, "least_direct_gap_eV": 3.6, "magnetic_order": "none"}, "structure": {"cell": {"a": 7.941, "b": 4.307, "c": 9.437}, "sites": [["Sn", "4c", 0.2291, 0.25, 0.0658], ["Cl", "4c", 0.0225, 0.25, 0.8499], ["Cl", "4c", 0.1438, 0.25, 0.4212]], "relaxed_in": "r²SCAN+D4", "starting_structure": "a measured one from the Crystallography Open Database", "before_relaxation": {"space_group": "Pnma", "cell": {"a": 7.793, "b": 4.43, "c": 9.207}, "sites": [["Sn", "4c", 0.231, 0.25, 0.074], ["Cl", "4c", 0.022, 0.25, 0.845], ["Cl", "4c", 0.144, 0.25, 0.425]]}}, "measured": ["Measured at an unlisted temperature: a = 7.793 Å, b = 4.430 Å and c = 9.207 Å (Acta Crystallographica 14, 1002, 1961; COD 2310517). The relaxed volume is 1.5% larger. In the measured cell, the relaxed fractional coordinates put every atom within 0.08 Å of its measured place."], "notes_on_the_results": {"notes": ["Relaxed SnCl₂: space group Pnma, 12 atoms in the primitive cell, 26.90 Å³ per atom, 3.90 g/cm³", "Neighbours: Sn has 6 Cl at 2.62 to 3.29 Å [1 more Cl at 3.42 Å]. Cl1 has 3 Sn (1 at 2.62 and 2 at 3.04 Å). Cl2 has 3 Sn (2 at 2.74 and 1 at 3.29 Å, the nearest two 104° apart).", "The strongest bonds, judged by their lengths, form chains, and the shortest contact between those is Sn–Cl at 3.04 Å.", "Formation energy: −1.203 eV per atom, from grey Sn (space group Fd-3m) and Cl₂ molecules.", "Magnetism: no moments survive from a start with parallel spins.", "Band gap (r²SCAN+D4): 3.41 eV, indirect, from a point near k = (0, 0.29, 0) to the zone-boundary point k = (0.5, 0, 0.5). The least direct gap is 3.60 eV, at a point near k = (0.42, 0, 0.22). Here k is in the reciprocal axes of the conventional cell."]}, "run_times": {"this_calculation": ["r²SCAN+D4 single point (12 atoms, 36 k-points, spin-polarised): 31 s on 4 vCPUs (Intel Xeon).", "r²SCAN+D4 relaxation (12 atoms, 36 k-points, 10 steps): 77 s on 4 vCPUs (Intel Xeon).", "r²SCAN+D4 relaxation (12 atoms, 126 k-points, 2 steps): 25 s on 16 vCPUs (Intel Xeon).", "r²SCAN+D4 single point with band energies (12 atoms, 36 k-points, bands at 69 k-points): 9 s on 16 vCPUs (Intel Xeon).", "r²SCAN+D4 single point with band energies, 4 runs (12 atoms, 36 k-points): from 10 s (bands at 10 k-points) to 14 s (bands at 23 k-points) on 4 vCPUs (AMD EPYC), summing to 45 s.", "Together these used 19 vCPU-minutes."]}}